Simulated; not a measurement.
{"formula": "SbSI", "space_group": "Pnma", "property": "relaxed structure and ground state", "method": {"name": "r²SCAN0", "program": "dft", "in_general": "The crystal is relaxed with density functional theory in a plane-wave PAW code, using r²SCAN0, a hybrid of r²SCAN with a quarter of exact exchange, with spin. DFT starts from a learned potential's guess (PET-MAD or PET-OMat) where that lies near the starting structure, and from the starting structure too where the guess goes far. A few collinear magnetic orders are tried wherever a moment survives, and the relaxation keeps the starting symmetry unless such an order lowers it. All this is at 0 K, for perfectly ordered crystals, without zero-point energy, spin–orbit coupling, a Hubbard U or long-range dispersion forces. Here r²SCAN relaxes each crystal first and searches its magnetic orders. r²SCAN0 then relaxes it again on a coarser k-mesh, and its energy is corrected to the usual mesh by the change that r²SCAN shows between the two. In HSE06, where we tested it, that leaves an error of about 2 meV per atom in an insulator, and up to 20 in a metal. Where both functionals give a crystal no moments and a gap of over 0.15 eV, and r²SCAN shows that the coarser mesh displaces its structure, that is corrected in the same way.", "caveats": ["Spin–orbit coupling, which is left out, may narrow this gap. In our tests on 207 iodides, pooled over methods from PBE and r²SCAN to hybrids and G₀W₀, it took 0.2 eV off the gap in the median, and up to 0.5."]}, "structure": {"cell": {"a": 8.856, "b": 4.09, "c": 10.452}, "sites": [["Sb", "4c", 0.1072, 0.25, 0.124], ["S", "4c", 0.3498, 0.25, 0.4604], ["I", "4c", 0.0147, 0.25, 0.6801]], "relaxed_in": "r²SCAN0", "starting_structure": "a measured one from the Crystallography Open Database", "before_relaxation": {"space_group": "Pnma", "cell": {"a": 8.52, "b": 4.1, "c": 10.13}, "sites": [["Sb", "4c", 0.1189, 0.25, 0.1243], ["S", "4c", 0.3404, 0.25, 0.4502], ["I", "4c", 0.008, 0.25, 0.6724]]}}, "values": {"volume_Å3_per_atom": 31.55, "density_g_per_cm3": 4.93, "formation_energy_eV_per_atom": -0.36, "band_gap_eV": 3.17, "least_direct_gap_eV": 3.32, "magnetic_order": "none"}, "measured": ["Measured at an unlisted temperature: a = 8.520 Å, b = 4.100 Å and c = 10.130 Å (Kikuchi et al., Journal of the Physical Society of Japan 23, 337, 1967; COD 1537520). The relaxed volume is 7.0% larger. In the measured cell, the relaxed fractional coordinates put every atom within 0.14 Å of its measured place."], "notes_on_the_results": {"notes": ["Relaxed SbSI: space group Pnma, 12 atoms in the primitive cell, 31.55 Å³ per atom, 4.93 g/cm³", "Neighbours: Sb has 3 S (1 at 2.44 and 2 at 2.69 Å) and 2 I at 3.09 Å. S has 3 Sb (1 at 2.44 and 2 at 2.69 Å). I has 2 Sb at 3.09 Å (83° apart). The shortest Sb–Sb distance is 3.81 Å.", "The strongest bonds, judged by their lengths, form chains, and the shortest contact between those is S–I at 3.75 Å.", "Formation energy: −0.360 eV per atom, from rhombohedral Sb (space group R-3m), orthorhombic S₈ (space group Fddd) and solid I₂ (space group Cmce).", "Magnetism: no moments.", "r²SCAN had relaxed the crystal to 31.87 Å³ per atom.", "Band gap (r²SCAN0): 3.17 eV, indirect, from a point near k = (0.45, 0.15, 0) to the zone-boundary point k = (0.5, 0, 0.5). The least direct gap is 3.32 eV, at a point near k = (0.22, 0, 0.33). Spin–orbit coupling, which is left out, may narrow this gap. In our tests on 207 iodides, pooled over methods from PBE and r²SCAN to hybrids and G₀W₀, it took 0.2 eV off the gap in the median, and up to 0.5. On this structure r²SCAN's gap is 1.98 eV, and its least direct gap is 2.08 eV. Here k is in the reciprocal axes of the conventional cell."]}, "run_times": {"this_calculation": ["r²SCAN single point, 3 runs (12 atoms): from 8 s (20 k-points) to 40 s (36 k-points, spin-polarised) on 4 vCPUs, summing to 68 s.", "r²SCAN relaxation (12 atoms, 36 k-points, 8 steps): 3.0 min on 4 vCPUs (Intel Xeon).", "r²SCAN relaxation (12 atoms, 108 k-points, 2 steps): 15 s on 16 vCPUs (Intel Xeon).", "r²SCAN0 relaxation (12 atoms, 20 k-points, 8 steps): 5.8 min on 16 vCPUs (AMD EPYC).", "r²SCAN single point with band energies, 2 runs (12 atoms, 36 k-points): 8 s (bands at 68 k-points) and 14 s (bands at 46 k-points) on 16 vCPUs (AMD EPYC).", "r²SCAN single point with band energies, 2 runs (12 atoms, 36 k-points): 16 s (bands at 20 k-points) and 16 s (bands at 10 k-points) on 4 vCPUs (AMD EPYC).", "r²SCAN0 single point with band energies (12 atoms, 32 k-points, bands at 5 k-points): 3.7 min on 16 vCPUs (AMD EPYC).", "Together these used 3.0 vCPU-hours."]}}